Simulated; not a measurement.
{"fragment": "I", "formula": "I", "covered_by": "CO*, 9 in the cell, or 7.8 a nm²", "face": "NiSi₂(111)", "about": "Part of a network of reactions for the thermal atomic layer deposition of NiSi2 on itself. The slab was cut from the crystal at rev-vdW-DF2's lattice (a = 5.437 Å), and is 10.9 Å thick, with its lowest 50% of atoms held and Si outermost. In rev-vdW-DF2 it had the lowest surface energy of 18 endings of 9 low-index faces that aren't polar, each in its smallest cell, at chemical potentials midway between those of the film's equilibria with its two neighbouring solids. In rev-vdW-DF2's tests of this slab with Cl, CO and an adatom, a finer k-mesh than the energies' moved an energy of adsorption by up to 0.02 eV (2.5%), a wider cell (where the site was the same) by 0.009 eV (1.1%), and more held layers by 0.01 eV (1.2%), where the percentages are of those energies' mean size.", "method": "Plane-wave PAW DFT in our DFT code. rev-vdW-DF2 made the structures and vibrations, from starts that learned potentials proposed, and r²SCAN+rVV10, optB88-vdW and RPBE are single points on those structures. optB88-vdW is close kin to rev-vdW-DF2, so their agreement shows little. RPBE has no dispersion, so it binds large fragments too weakly, to the slab and to each other. A star marks what is adsorbed. Energies are electronic, with no zero-point energy unless they say so. PET-MAD ran with D3 dispersion. The slab is Ni36Si72, with its lowest 54 atoms held, in a cell of 1.15 nm² by 27.5 Å, with a dipole correction. Its k-mesh is 2×2 shifted for structures and 3×3 shifted for energies, which are extrapolated from a Gaussian smearing of 0.2 eV. Each energy had a search for lower electronic states. rev-vdW-DF2's also tested for a magnet, and the other methods have spin only where it found one. In a bond or a structure the slab's atoms are marked (s) and the layer's (l), and z is from the slab's highest atom under the layer alone. Atoms count as bonded within 1.22 times the sum of their covalent radii plus 0.1 Å, and hollows of different stacking aren't told apart. Wavenumbers are with the slab held still, so by the reduced mass the stretch of a bond to one of its atoms is too low, by up to about half where that atom is much the lighter. The layer is held still too, so the stretch of a heavy atom's bond to one of its light atoms can be several times too low. The layer's copies are spectators, and whatever the equation names is added to them. Every structure has that same count, which stay whole on the slab but are arranged anew, and its energy is taken against the layer alone, as its own search arranged it, which needn't be the lowest way. What is added can squeeze the spectators into the rest of a small cell, which can cost more than on a wide face at this coverage. Only a metal atom that is added, bare or in a complex, may bond to spectators, and not if one of its ligands is their like. Any other bond to one counts as another species, and so as another step. Whether such a layer would form, or last at a process's temperature, isn't tested here.", "the_layer_alone_in_rev-vdW-DF2": {"copies_by_their_bonds": {"C to 1 Si": 5, "C to 1 Ni and 1 Si": 4}}, "known_errors": ["Against 9 binding energies of H, O and small molecules on Ru, Rh and Ir, derived from measurements, the mean absolute error was 0.33 eV (29% of the mean size) in rev-vdW-DF2, 0.49 (43%) in r²SCAN+rVV10, 0.33 (29%) in optB88-vdW and 0.29 (25%) in RPBE. In rev-vdW-DF2, all of them were too strong. RPBE's error is mostly that of NH₃ and two alkanes, which it binds too weakly or not at all. In rev-vdW-DF2, 7 differences between them of over 0.2 eV (0.61 on average) were 25% off, and 100% had the right sign. So rev-vdW-DF2 missed our pass mark (0.2 eV and 25%, with differences under 50% off and 85% right in sign). Trends between faces are barely tested. No measured case had a halogen, a precursor or a large ligand, or was on Mo or a compound.", "That check is of clean faces. Among spectators only two values were checked, water's binding among O on Ru and CO's barrier to burning among O on Rh (with 0.44 of a layer, against the measured 0.5), and the mean absolute error was 0.18 eV (20% of the mean size) in rev-vdW-DF2, 0.33 (37%) in r²SCAN+rVV10, 0.18 (21%) in optB88-vdW and 0.27 (30%) in RPBE. These are too few for a pass.", "A lower arrangement may exist. A fragment that is no step's reactant has seldom had such a start.", "Of 161 random states and tops on covered faces, a search twice as long from another seed found one lower by over 0.1 eV for 29 (18%), by 1.12 eV at most, and only a higher one for 25. It found one for 1 of the 2 that had none.", "In 14 random cases with no spin in the narrower cells, VASP's r²SCAN+rVV10 gave the saddles' heights over their two ends within 0.008 eV of this program's on average (1.0% of their mean size), and 0.04 eV at worst."], "search": "The learned potential PET-MAD relaxed 121 starts, and then 64 changes to the lowest. Some were set aside, as two spectators came within bonding distance (30 starts); a spectator rose out of contact with the slab (2 starts); it bonded to a spectator (1 start). Another learned potential relaxed the lowest again. DFT relaxed 5 of the proposed structures.", "reaction": "I(g) → I*", "its_energy_eV": {"covered": {"rev-vdW-DF2": -2.48, "r²SCAN+rVV10": -2.56, "optB88-vdW": -2.57, "RPBE": -1.99, "range": "0.58 eV, 24% of their mean size (0.09 eV without RPBE)", "signs": "agree"}, "clean": {"rev-vdW-DF2": -2.51, "r²SCAN+rVV10": -2.59, "optB88-vdW": -2.53, "RPBE": -2.07}}, "rise_from_the_clean_face_eV": {"rev-vdW-DF2": 0.04, "r²SCAN+rVV10": 0.03, "optB88-vdW": -0.04, "RPBE": 0.08, "range": "0.12 eV, of values near zero (0.08 eV without RPBE)", "signs": "differ"}, "in_rev-vdW-DF2": {"bonded": "I to 1 Si", "bonded_on_the_clean_face": "I to 1 Si", "bonds_to_the_slab_Å": {"I1–Si(s)": [2.53]}, "bader_charge_e": -0.41, "work_function_eV": {"the_layer_alone": 5.31, "with_it": 5.29}, "to_the_nearest_spectators_Å": ["I1–C(l) 3.98", "I1–C(l) 4.12", "I1–C(l) 4.16"], "structure_Å": "I1 0.00 0.00 2.26; Si(s) 0.04 0.05 -0.26; C(l) -3.89 0.29 1.46; C(l) 0.78 -4.01 1.71; C(l) -2.39 3.32 1.48"}, "doubts": ["Some of these results are doubtful; see the notes after them."], "notes_on_the_results": {"doubts": ["In rev-vdW-DF2 2 of 5 starts of I* didn't stay as they were. The lowest of those bonded to a spectator, or changed or pushed off one, 0.60 eV below the given state, which may be short-lived.", "The layer itself may not last. In rev-vdW-DF2 a structure of it in which two copies came within bonding distance lay 0.56 eV lower, and was set aside."]}, "run_times": ["a search for a fragment's layers with the learned potential PET-MAD (144 atoms): 4,482 s on 16 vCPUs (AMD EPYC).", "anneals by molecular dynamics, and relaxations with a learned potential, and not DFT (126 atoms): 130 s on one shared H100.", "relaxations with a learned potential, and not DFT, 2 runs (126 to 127 atoms): 2 to 5 s each on one shared H100.", "rev-vdW-DF2 relaxation of a slab in our DFT code, 10 runs (126 to 127 atoms): 150 to 508 s each on 16 vCPUs (AMD EPYC, Intel Xeon).", "rev-vdW-DF2 single point on a slab in our DFT code, with a search for lower electronic states, 3 runs (126 to 127 atoms): 56 to 514 s each on 16 vCPUs (AMD EPYC, Intel Xeon).", "a search for a fragment's poses with the learned potential PET-MAD (109 atoms): 81 s on 16 vCPUs (Intel Xeon).", "a search for a fragment's poses among spectators with the learned potential PET-MAD (127 atoms): 617 s on 16 vCPUs (AMD EPYC).", "r²SCAN+rVV10 single point on a slab in our DFT code, with a search for lower electronic states, 2 runs (126 to 127 atoms): 286 to 669 s each on 16 vCPUs (AMD EPYC, Intel Xeon).", "optB88-vdW single point on a slab in our DFT code, with a search for lower electronic states, 2 runs (126 to 127 atoms): 97 to 103 s each on 16 vCPUs (AMD EPYC).", "RPBE single point on a slab in our DFT code, with a search for lower electronic states, 2 runs (126 to 127 atoms): 66 to 78 s each on 16 vCPUs (AMD EPYC).", "rev-vdW-DF2 force constants of an adsorbate by finite differences in our DFT code (127 atoms): 92 s on 16 vCPUs (AMD EPYC)."]}